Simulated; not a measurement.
{"property": "binding of a point defect to a dislocation", "host": "SiC", "host_structure": "4H", "dislocation": "Frank partial of vacancy type", "burgers_vector": "1/4[0001], 2.52 Å long", "line": "⟨11-20⟩", "fault_plane": "(0001)", "core": "Si core", "form": "a bonding that a classical potential proposed, split or spread over 6 Å", "defect": "V in place of Si", "series": ["Substitutes for Si, and its vacancy, at the Frank partial of vacancy type (Si core) in 4H-SiC, by defect", "V in place of Si at the dislocations of 4H-SiC, by dislocation"], "definition": "The defect's energy in the perfect crystal less that at its best place found at the core, each over the same cell without it, so that a positive value means attraction. The defect is defined by the atoms added and removed, and may take any shape. The main value has the Fermi level at the middle of each method's own gap, and on each side the charge that HSE06 makes stable there, among those found. The cores' own bands keep their filling.", "cell": "A periodic cell of 720 atoms, 12.3 Å long along the line, has two straight dislocations of opposite sign, joined by a ribbon of Frank stacking fault. Each lies 16 Å from the nearest other, and the cell was strained to cancel its mean stress, except along the line. The two cores are chemically unlike. One dislocation takes the defect.", "method": "Plane-wave PAW DFT in our DFT code, at 0 K, with no vibrations or spin–orbit coupling. Every run has a cutoff of 330 eV (the middle of its fade, and below the program's default for many elements) and Gaussian smearing of 0.01 eV. r²SCAN relaxed the structures, at its own lattice. The values in HSE06 and a dielectric-dependent r²SCAN hybrid (15.1% exact exchange, which is 1/ε∞ in r²SCAN) are single points on those. Each supercell's energy follows our DFT code's search for lower electronic states, magnetic ones included. The reference is a perfect supercell of 768 atoms with the same length along the line. Forces are under 0.02 eV/Å, at the k-point (¼, ¼, ¼). Charged cells have Kumagai and Oba's correction, with r²SCAN's static permittivity (a mean of 10.0), and the two cells are aligned by the potential at the atoms farthest from the cores. A charge counts only where our own test finds its carriers bound to the defect, and not spread through the cell or along a core. A carrier that only a hybrid's own relaxation would trap is missed.", "search": "At the core the learned potential PET-OMat made 58 relaxations, from unlike sites and from random leaps. At each charge of the main search another learned potential relaxed 38 starts. DFT relaxed 11 structures: the lowest of those and some sites picked for their strain or bonding, and at other charges its own lowest. The perfect crystal was searched likewise, with 6 in DFT.", "known_errors": "This kind of calculation missed its small check against measurements. In Si, r²SCAN binds neutral O 44% and neutral B 90% more strongly than measured, and neutral Au 53% more weakly, though measurements average over sites. A weaker check of sites, mostly against images of nitride alloys, passed with 9 of 10: in eight cases in GaN, AlN and diamond (four from one experiment) r²SCAN puts the solute on the observed side of the core, as its size alone would, and in GaN it picks the dislocation that gathers more Al, but not the one that gathers more Mg. Binding energies in other hosts, and the charge levels, are unchecked. In 15 repeats, a cell with 1.8 times the atoms changed r²SCAN's binding by 0.025 eV (3%) on average, and by up to 0.08 eV (20%) for a charged dopant in GaAs. In 5, a longer line changed it by 0.016 eV (1%) on average. In 29 random cases, two searches from different seeds, one twice as wide and neither with exchanges of atoms, gave main values within 0.05 eV in 25. For a vacancy and an interstitial in SiC they differed by 0.6 and 0.7 eV (19 and 66%). In 6 cases the energy at some charge differed by over 0.1 eV, so the other charges and the levels are less sure. On 67 bindings in 14 semiconductors, r²SCAN in VASP differed by 0.024 eV (2%) on average, and at most by 0.18 eV (43%), for Cu in InP. That leaves out five in which VASP ended in another spin state, and those in which it gave no value. In 58 tests of r²SCAN, PBEsol and RPBE on small cells, these settings gave forces within 0.5% of those at 600 eV with the default cores.", "charge": {"at_the_core": 0, "in_the_perfect_crystal": 0}, "binding_energy_eV": {"r²SCAN": 1.25, "HSE06": 1.18, "dielectric-dependent r²SCAN hybrid": 1.21}, "agreement": "All find attraction. They span 0.07 eV, or 6% of their mean size.", "by_charge": {"+1": {"r²SCAN at the core": "3 C at 1.89–1.97 Å, 0.0 μB", "r²SCAN in the perfect crystal": "4 C at 1.92–1.93 Å, 0.0 μB", "binding_eV": {"r²SCAN": 1.15, "HSE06": 1.12}}, "0": {"r²SCAN at the core": "3 C at 1.91–2.02 Å, 1.0 μB", "r²SCAN in the perfect crystal": "4 C at 1.96–1.99 Å, 1.0 μB", "binding_eV": {"r²SCAN": 1.25, "HSE06": 1.18}}, "−1": {"r²SCAN at the core": "3 C at 2.01–2.05 Å, 2.0 μB", "r²SCAN in the perfect crystal": "4 C at 2.02–2.05 Å, 2.0 μB", "binding_eV": {"r²SCAN": 1.4, "HSE06": 1.3}}}, "charge_levels": {"about": "Transitions between the charges that count, in eV above the perfect crystal's valence edge, so with no shallow, hydrogen-like ones. HSE06 has only the charges that r²SCAN makes stable in or near its gap, at the core or in the crystal. The core's are given only within the window in which the clean core stays neutral, as judged by the clean array's bands and by opening a bond to trap two carriers.", "r²SCAN": {"crystal's_gap": 2.61, "in_the_perfect_crystal": {"+1/0": 0.98, "0/−1": 1.76}, "window": [0.57, 1.74], "at_the_core": {"+1/0": 0.88, "0/−1": 1.6}, "binding_eV_with_the_Fermi_level_at_the_window's_ends": [1.15, 1.38]}, "HSE06": {"crystal's_gap": 3.14, "in_the_perfect_crystal": {"+1/0": 1.05, "0/−1": 1.96}, "window": [0.59, 2.27], "at_the_core": {"+1/0": 0.99, "0/−1": 1.84}, "binding_eV_with_the_Fermi_level_at_the_window's_ends": [1.12, 1.3]}}, "by_place": {"about": "r²SCAN's binding at each unlike place that it relaxed, with the charge 0 there and in the perfect crystal. The crystal has hexagonal and cubic sites, and the reference is the lower, so a place of the other sort includes their difference.", "columns": ["x from the core's middle (Å)", "y", "the clean site's volume (% over the crystal's)", "nearest atoms", "binding (eV)"], "rows": [[-0.8, 1.4, 11.2, "3 C at 1.91–2.02 Å", 1.25], [1.8, 0.8, 13.7, "4 C at 2.02–2.09 Å", 1.03], [-1.3, -0.6, 12.9, "3 C at 1.93–1.99 Å", 0.73], [-1.4, -5.5, -5.7, "4 C at 1.93–1.99 Å", 0.1], [-8.5, -8.2, 0.4, "4 C at 1.96–1.97 Å", -0.06, "between the dislocations"], [0.3, -2.8, 15.4, "3 C + 1 Si at 1.90–2.40 Å", -0.1]]}, "structures_in_r²SCAN": {"about": "Of the main states. Atoms are given in Å from the guest, with z along the line, and at the core y normal to (0001). The crystal's nearest neighbours are 1.89 Å apart. A Löwdin charge depends on its basis, and suits only a comparison of the two places.", "clean_core": {"period_ang": 3.08, "in_6.16_ang_of_line": {"rings_of_3_4_5_or_7_atoms": {"5": 6, "7": 10}, "atoms_without_their_four_usual_neighbours": {"Si bonded to 3 C and 1 Si": 8}}, "shortest_and_longest_bonds_ang": {"Si–C": [1.82, 2.07], "Si–Si": [2.26, 2.51]}, "least_and_greatest_bond_angle_deg": [85, 136]}, "at_the_core": {"ang_from_the_core's_middle": 1.6, "side": "the extra half-plane's (compressed)", "clean_site's_Voronoi_volume_percent_over_the_crystal's": 11.2, "clean_site's_neighbours": {"C": 3, "Si": 1}, "electron's_potential_energy_at_the_clean_site_over_the_far_atoms'_eV": -0.01, "nearest_atoms": "3 C at 1.91–2.02 Å", "ang_off_its_site": 0.26, "host_atoms_that_moved_over_0.3_bonds": 0, "Lowdin_charge_e": 1.02, "moment_added_to_the_cell_muB": 1.0, "guest's_Hirshfeld_moment_muB": 1.01, "atoms": ["V 0.00 0.00 0.00", "C 0.83 -0.61 -1.61", "C 0.92 -0.66 1.65", "C 0.25 2.00 0.18", "Si -0.23 -2.16 -1.43", "Si -2.29 0.47 -1.20", "C -1.24 -2.43 0.18", "Si -0.19 -2.16 1.74", "Si -2.25 0.47 1.97", "Si 0.09 0.22 3.04", "Si 2.08 2.24 0.18", "Si -0.57 2.71 -1.35", "C -3.11 -0.12 0.37", "Si 2.76 -0.50 -1.42", "Si 0.00 0.23 -3.15", "Si -0.56 2.74 1.71", "Si 2.80 -0.52 1.67"]}, "in_the_perfect_crystal": {"nearest_atoms": "4 C at 1.96–1.99 Å", "ang_off_its_site": 0.06, "host_atoms_that_moved_over_0.3_bonds": 0, "Lowdin_charge_e": 1.13, "moment_added_to_the_cell_muB": 1.0, "guest's_Hirshfeld_moment_muB": 0.92, "relaxation_volume_from_the_cell's_pressure_ang3": 3.9, "atoms": ["V 0.00 0.00 0.00", "C -1.87 -0.58 0.00", "C 0.96 -0.61 1.61", "C 0.96 -0.61 -1.61", "C -0.01 1.99 0.00", "Si -1.78 -2.46 0.00", "Si 0.91 -2.48 1.56", "Si 0.91 -2.48 -1.56", "C 0.01 -3.08 0.00", "Si 0.01 0.06 3.09", "Si 0.01 0.06 -3.09", "Si -2.68 0.06 1.55", "Si -2.68 0.06 -1.55", "Si 2.70 0.06 1.55", "Si 2.70 0.06 -1.55", "Si 1.78 2.57 0.00", "Si -0.89 2.58 1.55", "Si -0.89 2.58 -1.55"]}}, "run_times": ["r²SCAN relaxation of the host alone in the dipole's cell, with a search for lower electronic states, in our DFT code (720 atoms): 504 s on 16 vCPUs (AMD EPYC).", "a search of a defect's sites and shapes, with the learned potential PET-OMat, 2 runs (720 to 768 atoms): 224 to 269 s each on 16 vCPUs (AMD EPYC, Intel Xeon).", "r²SCAN relaxation of the defect in the dipole's cell, with a search for lower electronic states, in our DFT code, 11 runs (720 atoms): 42 to 65 s each on one H100.", "relaxations with a learned potential, and not DFT, 6 runs (720 to 768 atoms): 4 to 13 s each on one shared H100.", "HSE06 single point of the defect in the dipole's cell, with a search for lower electronic states, in our DFT code, 3 runs (720 atoms): 90 to 134 s each on one H100.", "HSE06 single point of the host alone in the dipole's cell, with a search for lower electronic states, in our DFT code (720 atoms): 39 s on one H200.", "r²SCAN relaxation of carriers that the clean core traps, in the dipole's cell, with a search for lower electronic states, in our DFT code, 2 runs (720 atoms): 547 to 781 s each on 16 vCPUs (AMD EPYC).", "HSE06 single point of carriers that the clean core traps, in the dipole's cell, with a search for lower electronic states, in our DFT code (720 atoms): 39 s on one H200.", "dielectric-dependent r²SCAN hybrid single point of the defect in the dipole's cell, with a search for lower electronic states, in our DFT code (720 atoms): 124 s on one H100.", "dielectric-dependent r²SCAN hybrid single point of the host alone in the dipole's cell, with a search for lower electronic states, in our DFT code (720 atoms): 57 s on one H200.", "r²SCAN relaxation of the host alone in the perfect supercell, with a search for lower electronic states, in our DFT code (768 atoms): 617 s on 16 vCPUs (AMD EPYC).", "r²SCAN relaxation of the defect in the perfect supercell, with a search for lower electronic states, in our DFT code, 6 runs (768 atoms): 34 to 72 s each on one H100.", "HSE06 single point of the defect in the perfect supercell, with a search for lower electronic states, in our DFT code, 3 runs (768 atoms): 58 to 126 s each on one H100.", "HSE06 single point of the host alone in the perfect supercell, with a search for lower electronic states, in our DFT code (768 atoms): 44 s on one H200.", "dielectric-dependent r²SCAN hybrid single point of the defect in the perfect supercell, with a search for lower electronic states, in our DFT code (768 atoms): 198 s on one H100.", "dielectric-dependent r²SCAN hybrid single point of the host alone in the perfect supercell, with a search for lower electronic states, in our DFT code (768 atoms): 69 s on one H200."]}